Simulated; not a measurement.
{"formula": "MgSe2", "space_group": "Pa-3", "property": "electronic permittivity and Born charges", "method": {"name": "HSE06 perturbation theory, with the ions held, on the structure from r²SCAN", "program": "dft", "known_error": "In our tests of HSE06 on 19 crystals without moments, the electronic permittivity was typically 2% from the measured one, and at worst 35% too low."}, "notes": ["The indices and the reflectance, at normal incidence, hold well below the gap and above the vibrations, and the polarisability is by Clausius and Mossotti's relation.", "Tensors have x along a and y in the plane of a and b, and a Born tensor is that of the atom at its site's listed position, with a row for each direction of the field.", "The structure's stability wasn't tested in HSE06.", "The remaining notes are on the crystal's structure and ground state.", "The gap in r²SCAN is typically 20 to 30% too narrow, by our tests."], "structure": {"cell": {"a": 6.473}, "sites": [["Mg", "4a", 0, 0, 0], ["Se", "8c", 0.394, 0.394, 0.394]], "relaxed_in": "r²SCAN", "starting_structure": "a calculated one from the Materials Project"}, "values": {"electronic_permittivity": 6.15, "refractive_index": 2.48, "principal_refractive_indices": [2.48, 2.48, 2.48], "birefringence": 0.0, "reflectance_below_the_gap": 0.181, "electronic_polarisability_Å3_per_formula_unit": 10.2, "electronic_permittivity_tensor": [[6.15, 0, 0], [0, 6.15, 0], [0, 0, 6.15]], "born_charges_e": [{"site": "Mg", "mean": 2.4, "tensor": [[2.4, 0.24, -0.26], [-0.26, 2.4, 0.24], [0.24, -0.26, 2.4]]}, {"site": "Se", "mean": -1.2, "tensor": [[-1.2, 0.3, 0.23], [0.23, -1.2, 0.3], [0.3, 0.23, -1.2]]}]}, "ground_state": {"method": "r²SCAN", "program": "dft", "energy_above_hull_meV_per_atom": 0, "magnetic_order": "none"}, "run_times": {"this_property": ["HSE06 single point (12 atoms, 3×3×3 k-mesh): 19 s on 16 vCPUs (AMD EPYC).", "HSE06 DFPT permittivity and Born charges with their ground state, 2 runs (12 atoms): 92 s (3×3×3 k-mesh) and 5.1 min (54 k-points) on 16 vCPUs (AMD EPYC).", "Together these used 1.9 vCPU-hours."]}}